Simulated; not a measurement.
{"material": "amorphous La₆₁Si₃₉ oxide", "family": "amorphous high-κ oxides", "design": {"base": "La", "second": "Si", "second_percent": 39, "third": null, "third_percent": 0, "fourth": null, "fourth_percent": 0, "nitrogen": 0}, "nominal_atomic_percent": {"La": 22.63, "O": 62.89, "Si": 14.47}, "method": "One cell of this glass, which learned potentials quenched from the melt and DFT then relaxed. One cell's values scatter about the glass's. Springs kept the hot anions from pairing. So fast a quench leaves more disorder than a real glass has, and the composition may really crystallise or unmix. VASP then calculated the cells in r²SCAN+rVV10 at one k-point, without spin. A cell counts as relaxed if no force is over 0.15 eV/Å. A learned potential proposes how the ions follow a strain or a field, and directions in which it slides are pinned. That can leave one cell's modulus a fifth too high. The moduli are Voigt's averages, an upper bound. Neighbours are counted within 1.32 times the cation's usual distance to its three nearest anions, and their means are over the cations. The mean bond length averages each kind of bond's median. The formation energy is from the elements' crystals and molecules, whose runs had their own cutoff and k-meshes, with no correction. The electrons' responses are plain r²SCAN's. The spectrum is of independent electrons on a finer mesh, with the empty bands raised by HSE06's shift. Tauc's line is fitted where α is 30,000 to 200,000 per cm, and no gap is given where it ends well below the cells' lowest transitions. The index is at 633 nm, from ε∞ in a finite field, with that spectrum's dispersion.", "check_against_measurements": {"summary": "Against measurements on dense films and bulk glasses of oxides and oxynitrides, this method's mean error, and its root-mean-square error in a change, were: density 1% low and 5% (45 cases); Young's modulus 18% low and 21% (29 cases); index 1% high and 3% (34 cases); dielectric constant κ 3% low and 37% (76 cases); Tauc gap 13% low and 23% (31 cases, and 1 with no value). Over amorphous materials of all sorts, they were 1% high and 2% for 50 bond lengths, and 1% high and 13% for 53 coordination numbers. No formation energy or thermal conductivity was compared.", "properties": {"density": {"bar": "met", "least_change_taken_as_resolved": "12%"}, "Young's modulus": {"bar": "missed, with an error in a change of 21% (23% among films), against a bar of 11% and 64% for predicting no change", "least_change_taken_as_resolved": "26%"}, "refractive index": {"bar": "missed, with an error in a change of 4.1% among films, against a bar of 3.5% and 19% for predicting no change", "least_change_taken_as_resolved": "7%"}, "dielectric constant κ": {"bar": "missed, with an error in a change of 37% (45% among films), against a bar of 15% and 90% for predicting no change", "least_change_taken_as_resolved": "57%"}, "Tauc gap": {"bar": "missed, with an error in a change of 23%, against a bar of 9% and 39% for predicting no change", "least_change_taken_as_resolved": "26%"}, "mean bond length": {"bar": "missed, with an error in a change of 2.7% among films, against a bar of 2% and 22% for predicting no change", "least_change_taken_as_resolved": "4%"}, "mean coordination number": {"bar": "missed, with an error in a change of 13% (15% among films), against a bar of 10% and 69% for predicting no change", "least_change_taken_as_resolved": "17%"}}}, "atoms_in_the_cell": {"La": 22, "O": 61, "Si": 14}, "density_g_per_cm3": 5.089, "youngs_modulus_gpa": 80.559, "mean_coordination": 5.944, "mean_bond_length_angstrom": 2.286, "formation_energy_ev_per_atom": -3.514, "static_dielectric_constant": 15.108, "refractive_index": 1.872, "tauc_gap_ev": 5.996, "bulk_modulus_gpa": 65.78, "shear_modulus_gpa": 31.082, "electronic_dielectric_constant": 3.426, "hse06_gap_between_levels_at_gamma_ev": 5.571, "failures": [], "structure_from_the_learned_potential": {"cubic_cell_side_angstrom": 11.347, "positions_angstrom": {"La": [[8.738, 1.985, 4.827], [4.678, 4.51, 7.332], [0.487, 3.519, 5.795], [6.684, 11.287, 2.688], [10.768, 0.367, 2.265], [0.575, 9.884, 8.18], [3.54, 2.029, 1.482], [1.94, 6.759, 6.657], [3.078, 9.527, 3.347], [3.303, 1.514, 4.949], [9.107, 9.013, 4.946], [1.827, 6.26, 11.174], [7.982, 2.924, 8.859], [3.488, 5.141, 3.609], [0.391, 1.641, 10.3], [7.156, 7.868, 8.652], [6.214, 10.958, 6.501], [4.637, 9.549, 11.012], [8.583, 5.901, 3.231], [0.368, 3.731, 2.069], [8.698, 10.266, 10.905], [5.541, 4.869, 0.376]], "O": [[4.092, 0.514, 6.963], [10.743, 2.434, 3.759], [10.313, 3.307, 9.085], [3.028, 6.208, 8.786], [10.055, 0.114, 9.106], [1.224, 8.532, 10.312], [5.31, 3.491, 2.587], [1.828, 11.012, 10.015], [11.229, 10.488, 0.271], [4.383, 6.876, 6.39], [1.183, 9.748, 5.918], [4.062, 7.107, 11.036], [6.374, 6.408, 1.947], [8.598, 6.421, 5.493], [5.261, 7.305, 4.07], [1.574, 11.287, 3.821], [7.272, 1.06, 10.236], [9.481, 3.975, 6.293], [4.725, 8.392, 8.863], [9.9, 10.093, 6.97], [10.891, 5.979, 9.834], [2.385, 3.085, 3.471], [7.7, 10.297, 8.305], [0.938, 1.065, 6.09], [9.397, 4.276, 1.82], [4.877, 3.812, 5.064], [0.662, 4.851, 7.772], [6.62, 8.443, 6.295], [4.483, 9.443, 5.317], [2.437, 9.76, 1.008], [8.505, 1.138, 7.156], [1.922, 7.271, 4.051], [10.552, 7.665, 3.551], [9.985, 2.106, 0.533], [5.598, 5.914, 9.321], [4.716, 0.556, 9.499], [10.481, 11.001, 4.541], [7.443, 4.016, 4.191], [4.15, 0.353, 3.179], [9.455, 8.248, 9.508], [1.027, 4.043, 10.432], [7.584, 8.267, 3.242], [5.079, 2.682, 10.945], [7.166, 4.74, 7.241], [3.266, 4.688, 1.174], [5.379, 0.325, 0.613], [5.258, 9.004, 2.077], [6.222, 1.704, 4.506], [7.731, 3.616, 11.286], [1.295, 1.75, 1.068], [9.104, 6.158, 7.997], [2.514, 4.782, 5.808], [11.346, 7.633, 7.75], [8.741, 10.649, 1.765], [7.686, 10.873, 4.779], [8.011, 1.996, 2.235], [0.787, 6.256, 1.887], [0.142, 5.274, 4.147], [5.787, 2.308, 7.91], [6.812, 8.938, 10.684], [3.239, 2.688, 8.198]], "Si": [[10.246, 7.059, 8.777], [9.042, 11.122, 7.857], [6.135, 7.803, 2.734], [5.209, 8.008, 5.595], [0.041, 4.507, 9.212], [4.354, 1.544, 8.199], [8.684, 2.967, 1.101], [1.337, 9.917, 11.158], [8.572, 5.287, 6.636], [5.734, 1.232, 10.652], [6.028, 3.26, 4.034], [0.498, 6.711, 3.433], [4.317, 6.933, 9.424], [0.64, 11.094, 5.164]]}}, "structure_relaxed_by_dft": {"cubic_cell_side_angstrom": 11.302, "positions_angstrom": {"La": [[8.702, 1.974, 4.814], [4.618, 4.495, 7.308], [0.501, 3.487, 5.79], [6.646, 11.223, 2.695], [10.734, 0.33, 2.26], [0.652, 9.882, 8.122], [3.537, 2.029, 1.456], [1.891, 6.755, 6.589], [3.073, 9.479, 3.347], [3.316, 1.503, 4.919], [9.059, 8.959, 4.975], [1.817, 6.24, 11.119], [7.949, 2.947, 8.801], [3.47, 5.13, 3.591], [0.403, 1.63, 10.26], [7.116, 7.838, 8.624], [6.197, 10.957, 6.511], [4.603, 9.524, 10.966], [8.568, 5.896, 3.21], [0.361, 3.704, 2.065], [8.677, 10.203, 10.862], [5.513, 4.865, 0.356]], "O": [[4.02, 0.465, 6.942], [10.704, 2.406, 3.76], [10.289, 3.279, 9.039], [2.983, 6.199, 8.734], [10.063, 0.118, 9.086], [1.242, 8.482, 10.233], [5.286, 3.484, 2.571], [1.858, 10.968, 10.002], [11.181, 10.403, 0.275], [4.341, 6.883, 6.383], [1.207, 9.635, 5.862], [4.04, 7.075, 10.993], [6.363, 6.381, 1.928], [8.581, 6.415, 5.469], [5.231, 7.271, 4.057], [1.584, 11.236, 3.811], [7.264, 1.069, 10.151], [9.432, 3.951, 6.277], [4.68, 8.392, 8.823], [9.921, 10.084, 6.935], [10.85, 5.951, 9.814], [2.359, 3.069, 3.478], [7.709, 10.237, 8.269], [0.92, 0.999, 6.122], [9.352, 4.262, 1.823], [4.855, 3.815, 5.052], [0.631, 4.874, 7.712], [6.61, 8.411, 6.29], [4.503, 9.446, 5.28], [2.419, 9.657, 1.023], [8.482, 1.15, 7.146], [1.938, 7.251, 3.995], [10.518, 7.671, 3.535], [9.949, 2.095, 0.548], [5.563, 5.894, 9.267], [4.693, 0.529, 9.458], [10.452, 10.913, 4.508], [7.425, 4.023, 4.178], [4.135, 0.37, 3.134], [9.395, 8.203, 9.517], [1.067, 4.025, 10.36], [7.548, 8.263, 3.24], [5.058, 2.684, 10.855], [7.11, 4.746, 7.209], [3.248, 4.673, 1.18], [5.392, 0.335, 0.606], [5.219, 8.97, 2.062], [6.183, 1.703, 4.513], [7.694, 3.619, 11.232], [1.3, 1.724, 1.07], [9.065, 6.136, 7.98], [2.516, 4.752, 5.8], [11.296, 7.639, 7.734], [8.705, 10.617, 1.76], [7.67, 10.856, 4.796], [7.944, 1.988, 2.231], [0.748, 6.213, 1.863], [0.147, 5.276, 4.162], [5.723, 2.272, 7.84], [6.774, 8.913, 10.65], [3.157, 2.645, 8.185]], "Si": [[10.207, 7.042, 8.763], [9.043, 11.088, 7.838], [6.107, 7.775, 2.72], [5.193, 7.994, 5.58], [0.053, 4.492, 9.162], [4.289, 1.513, 8.164], [8.634, 2.953, 1.098], [1.338, 9.849, 11.116], [8.529, 5.276, 6.61], [5.729, 1.231, 10.586], [6.011, 3.26, 4.022], [0.494, 6.698, 3.405], [4.28, 6.921, 9.37], [0.648, 11.008, 5.149]]}}, "run_times": ["melt and quench on the learned potential PET-MAD-S 1.6 (with VASP's single points, to correct its pressure), 6 runs (97 atoms): 7,236 to 8,471 s each on 4 vCPUs (AMD EPYC).", "r²SCAN+rVV10 relaxation in VASP, 6 runs (97 atoms): 580 to 2,068 s each on 16 vCPUs (AMD EPYC, Intel Xeon).", "r²SCAN response to a field in VASP, 4 runs (97 atoms): 1,646 to 3,137 s each on 16 vCPUs (AMD EPYC, Intel Xeon).", "r²SCAN+rVV10 force constants in VASP, 4 runs (97 atoms): 828 to 1,631 s each on 16 vCPUs (AMD EPYC).", "r²SCAN+rVV10 elastic constants in VASP, 6 runs (97 atoms): 1,251 to 2,744 s each on 16 vCPUs (AMD EPYC, Intel Xeon).", "HSE06 levels in VASP, 4 runs (97 atoms): 268 to 421 s each on 16 vCPUs (AMD EPYC, Intel Xeon).", "r²SCAN optical spectrum in VASP, 4 runs (97 atoms): 1,192 to 1,765 s each on 16 vCPUs (AMD EPYC)."]}